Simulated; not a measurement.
{"formula": "ZnSnP2", "space_group": "I-42d", "property": "point defect", "of": {"defect": "Li on Zn's site"}, "method": {"name": "HSE06 supercell at one k-point, with the atoms held where r²SCAN left them after a search in PBEsol, and corrected for its size", "program": "VASP 6.6.1, with our DFT code for the band gap and the permittivities, and pydefect 0.10.1 for the correction", "known_error": "Only two deep acceptors' levels were checked, which were 0.06 and 0.13 eV deeper than measured."}, "notes": ["Charges from +1 to −1 were calculated, in a supercell of 48 atoms whose images lie 10.6 Å apart. There, at one mean-value k-point, away from Γ, VASP relaxed six defect structures with PBEsol, and then, with r²SCAN, the best at each charge that the defect held. A relaxation stops, often at its first step in the second functional, once it is predicted to gain under 4 meV more in the first or 8 meV in the second, and that gain is counted. One that runs out of steps may have up to 50 meV left. The size correction (after Kumagai and Oba) uses a static permittivity of 12.7 to 13.0 by axis.", "Only the nearest neighbours are listed, so longer bonds may be left out.", "A shallow level's depth isn't the hybrid's own, since the model takes its mass and permittivity from the study in r²SCAN.", "The remaining notes are on the crystal's structure and ground state.", "The gap in r²SCAN is typically 20 to 30% too narrow, by our tests."], "structure": {"cell": {"a": 5.65, "c": 11.325}, "sites": [["Zn", "4a", 0, 0, 0], ["Sn", "4b", 0, 0, 0.5], ["P", "8d", 0.2283, 0.25, 0.125]], "relaxed_in": "r²SCAN", "starting_structure": "a calculated one from the Materials Project"}, "values": {"host_band_gap_eV": 1.67, "stable_charges": [0, -1], "transition_levels": [{"charges": "0/-1", "above_valence_band_eV": 0.04, "below_conduction_band_eV": 1.63, "kind": "shallow acceptor"}]}, "ground_state": {"method": "r²SCAN", "program": "our DFT code", "energy_above_hull_meV_per_atom": 0, "magnetic_order": "none"}, "notes_on_the_results": {"notes": ["VASP then ran HSE06 on two of the defect's structures and on the perfect cell, with the atoms held. Those are the states that were stable in r²SCAN or might become so, and the hybrid hasn't tested any other charge. The valence-band top is the perfect cell's highest level, moved by r²SCAN's step from its k-point to the true top, and the gap of 1.7 eV is HSE06's by our DFT code. These values leave out spin–orbit coupling, which narrows the ground state's gap by 0.02 eV.", "As the Fermi level rises through the gap, the defect's charge goes from 0 to −1. (0/−1) is shallow: no deeper state of its hole was found, and a hydrogen-like model with a calculated band mass of 0.49 free-electron masses binds it by roughly 0.041 eV. No positive state was found to be stable in the gap.", "Counting from the valence-band top, the study from r²SCAN's energies, in the same gap, has (0/−1) shallow, about 0.041 eV from the valence-band top by a hydrogen-like model.", "At a charge of −1, it has 4 P at 2.41 Å, where Zn had 4 P at 2.38 Å."]}, "run_times": {"this_property": ["Our DFT code, r²SCAN single point (8 atoms, 75 k-points): 4 s on 4 vCPUs (AMD EPYC 9R45).", "Our DFT code, HSE06 single point with band energies (8 atoms, 75 k-points, bands at 2 k-points): 29 s on 16 vCPUs (AMD EPYC).", "Our DFT code, r²SCAN single point with band energies (8 atoms, 5×5×5 k-mesh, bands at 4 k-points): 10 s on 4 vCPUs (AMD EPYC).", "Our DFT code, r²SCAN DFPT Γ-point phonons, permittivity and Born charges with their ground state (8 atoms, 147 k-points, 8×8×8 k-mesh for the density and further k-points of its own for the field's response): 30 s on 16 vCPUs (AMD EPYC).", "pydefect, finite-size charge corrections, 6 runs: 2 to 3 s each on 4 vCPUs (AMD EPYC), summing to 13 s.", "Its runs, timed or not, include those on the perfect crystal, and the semilocal search for the defect's structures."]}}